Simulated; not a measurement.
{"formula": "BaMo3O10", "space_group": "P2_1/c", "property": "elastic stiffness", "method": {"name": "r²SCAN, from the stresses under strains of about 1% with the atoms relaxed, at 0 K", "program": "dft", "known_error": "In our tests of r²SCAN on semiconductors and insulators without moments, the bulk modulus was typically 6% from the measured one (167 crystals), and the shear modulus 4%, mostly too high (57)."}, "notes": ["The constants are the independent ones, in Voigt's notation, with x along a and y in the plane of a and b.", "The first three moduli are a polycrystal's, as Hill's means of Reuss's and Voigt's bounds, and they give the sound speeds and the Debye temperature. The hydrostatic bulk modulus is a single crystal's, in the limit of zero pressure. The minimum conductivity is Cahill's estimate of what vibrations alone would carry in the same solid fully disordered, at high temperature, and isn't the crystal's.", "An elastically stable crystal can still have unstable vibrations.", "The remaining notes are on the crystal's structure and ground state.", "The gap in r²SCAN is typically 20 to 30% too narrow, by our tests."], "caution": "Some of these results are doubtful; see the notes after them.", "structure": {"cell": {"a": 7.064, "b": 7.571, "c": 15.137, "beta": 106.35}, "sites": [["Ba", "4e", 0.1779, 0.1278, 0.3165], ["Mo", "4e", 0.2818, 0.137, 0.6002], ["Mo", "4e", 0.3296, 0.6473, 0.6348], ["Mo", "4e", 0.3479, 0.6276, 0.4148], ["O", "4e", 0.1069, 0.1468, 0.6607], ["O", "4e", 0.111, 0.6113, 0.6617], ["O", "4e", 0.1466, 0.1297, 0.4877], ["O", "4e", 0.189, 0.6152, 0.3066], ["O", "4e", 0.1961, 0.6359, 0.4909], ["O", "4e", 0.3439, 0.6128, 0.1195], ["O", "4e", 0.3663, 0.1205, 0.1149], ["O", "4e", 0.4332, 0.6394, 0.9157], ["O", "4e", 0.4318, 0.1128, 0.929], ["O", "4e", 0.4954, 0.135, 0.7577]], "relaxed_in": "r²SCAN", "starting_structure": "a calculated one from the Alexandria database"}, "values": {"bulk_modulus_GPa": 50.6, "shear_modulus_GPa": 30.8, "young_modulus_GPa": 76.7, "poisson_ratio": 0.25, "elastically_stable": true, "elastic_constants_GPa": {"C11": 57.1, "C12": 39.6, "C13": 19.2, "C22": 157, "C23": 49.2, "C33": 97.7, "C44": 41.8, "C55": 25.3, "C66": 31.4, "C15": -0.8, "C25": -16.3, "C35": -18.6, "C46": -2.2}, "density_g_per_cm3": 5.0, "hydrostatic_bulk_modulus_GPa": 42.7, "bulk_modulus_bounds_GPa": [42.7, 58.6], "shear_modulus_bounds_GPa": [28.2, 33.3], "universal_anisotropy_index": 1.3, "bulk_over_shear_modulus": 1.65, "young_moduli_along_x_y_z_GPa": [45.6, 112, 72.9], "linear_compressibilities_along_x_y_z_per_TPa": [14.2, 0.93, 8.35], "longitudinal_sound_speed_km_per_s": 4.28, "transverse_sound_speed_km_per_s": 2.48, "mean_sound_speed_km_per_s": 2.75, "debye_temperature_K": 341, "minimum_lattice_thermal_conductivity_W_per_m_K": 0.89}, "ground_state": {"method": "r²SCAN", "program": "dft", "energy_above_hull_meV_per_atom": 6, "magnetic_order": "none"}, "notes_on_the_results": {"notes": ["The crystal is so anisotropic that its polycrystal's bulk modulus, and what follows from that, is only a rough guide."]}, "run_times": {"this_property": ["r²SCAN relaxation in a fixed cell for the elastic constants, 9 runs (56 atoms, 24 k-points): from 19 s (4 steps) to 1.8 min (8 steps) on 16 vCPUs, summing to 9.5 min."]}}